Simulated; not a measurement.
{"formula": "Ca5ScZn6", "space_group": "Cmmm", "property": "orbital make-up of the electronic states", "method": {"name": "r²SCAN, with Löwdin's projections of the states", "program": "our DFT code", "known_error": "In our tests on 61 crystals, our DFT code and VASP agreed within 0.05 eV on a centre and 1 point on a share nine times in ten, but another choice of orbitals often changes a share by 10 to 60% of itself, and typically moves a centre by 0.1 eV, or by 0.3 for an early metal's d and 0.7 for a metal's p."}, "notes": ["Our DFT code projects the states on free atoms' orbitals, made orthogonal by Löwdin's method, and our own script averages over energy, so counts and shares are approximate.", "A shell's centre is the mean energy of the middle 80% of its filled states, over all its element's atoms, and its marks are the means around their 10% and 90% points. Its count includes its share of the bonds, so a formally empty shell has one too.", "In our tests against measurement (in arXiv:1505.05245 and arXiv:2007.11150), r²SCAN put the d states of Zn and Cd 1.6 to 3.2 eV too high.", "Energies are from the Fermi level, and states are counted down to −17 eV. A shell may have gaps between its marks, so its centre is a mean and needn't be a level. Weight in a distant band can pull a mark far out, and the centre too.", "Densities of states are of both spins, and are converged to about 5%, except beside narrow peaks and in dips. Those at the Fermi level are averaged over about 0.1 eV, so beside a steep edge they take in its tail.", "The empty d shell of Ca is projected on for the shares, and not for the counts.", "The d shells of Ca and Sc are wide enough to take in part of the neighbours' states, so their weight in the filled states and at the Fermi level can be too high."], "caution": "Some of these results are doubtful; see the notes after them.", "structure": {"cell": {"a": 5.051, "b": 15.341, "c": 7.183}, "sites": [["Ca", "2a", 0, 0, 0], ["Ca", "4i", 0, 0.3311, 0], ["Ca", "4j", 0, 0.331, 0.5], ["Sc", "2d", 0, 0, 0.5], ["Zn", "4l", 0, 0.5, 0.2846], ["Zn", "8n", 0, 0.1552, 0.266]], "relaxed_in": "r²SCAN", "starting_structure": "a guess, made by putting other elements into a known structure and scaling its cell"}, "values": {"filled_shells": {"Sc 3d": {"electrons_per_atom": 2.3, "centre_eV": -1.28, "lower_mark_eV": -4.0, "upper_mark_eV": -0.2}, "Zn 3d": {"electrons_per_atom": 10.0, "centre_eV": -7.18, "lower_mark_eV": -7.3, "upper_mark_eV": -7.0}}, "states_at_the_fermi_level_per_eV_per_atom": 0.59, "mean_states_per_eV_per_atom_in_ranges_from_the_fermi_level": {"−1.5 to 0 eV": 0.6, "−0.3 to 0 eV": 0.61, "0 to 0.3 eV": 0.54, "0 to 1.5 eV": 0.56}, "shares_at_the_fermi_level_percent": {"Ca 3d": 41, "Sc 3d": 15, "Zn 3d": 1, "the rest": 43}, "states_at_the_fermi_level_per_eV_per_atom_of_its_element": {"Ca 3d": 0.58, "Sc 3d": 1.09, "Zn 3d": 0.006}}, "ground_state": {"method": "r²SCAN", "program": "our DFT code", "energy_above_hull_meV_per_atom": 36, "magnetic_order": "none"}, "notes_on_the_results": {"notes": ["Within 1.5 eV of the Fermi level the density of states, per eV and atom and averaged over about 0.1 eV, is highest (0.84) at +1.25 eV. Within 1.5 eV of the Fermi level it is lowest (0.28) at the lower end of that range.", "The rest of the states lies in shells that aren't named, such as most elements' outer s, or in no orbital, as between the atoms. At the Fermi level it is so large that the named shells are a poor description. Most metals' empty p shells aren't projected on, so their neighbours' counts and shares take in part of that weight."]}, "run_times": {"this_property": ["Our DFT code, r²SCAN single point with density of states, 2 runs (12 atoms, 320 k-points, 1,764-point k-mesh for the density of states): 35 to 46 s each on 16 vCPUs (AMD EPYC).", "Of these, the runs added for the analysis of the shells (methods run: r²SCAN) used 9.3 vCPU-minutes.", "Of these, the runs added for the analysis of the Fermi level (methods run: r²SCAN) used 12 vCPU-minutes.", "A calculation may also rest on runs that weren't added for it."]}}